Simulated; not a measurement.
{"formula": "Au", "space_group": "Fm-3m", "property": "dilute substitutional solute", "of": {"solute": "Bi"}, "method": {"name": "r²SCAN supercell, relaxed in a fixed cell and corrected for its strain", "program": "dft", "known_error": "In pure non-magnetic metals, plain r²SCAN missed 22 measured heats of solution by 0.13 eV on average and up to 0.5, 32 changes of volume by 0.6 Å³ and up to 3.8, with transition metals' the worst, and 18 bindings with a vacancy by 0.07 eV and up to 0.2, and all three heats at saturation were 0.3 to 0.7 eV too high."}, "notes": ["One atom of Bi took the place of one of Au in a supercell of 48 atoms that repeats every 10.1 Å, and the atoms were relaxed in the fixed cell.", "No site between the atoms was calculated. Each relaxation kept its starting symmetry, so a lower form with less would have been missed. Zero-point motion and the entropy of vibrations are left out.", "The values leave out spin–orbit coupling."], "caution": "Some of these results are doubtful; see the notes after them.", "values": {"replaces": "Au", "heat_of_solution_from_its_element_eV": 0.68, "heat_of_solution_at_saturation_eV": 0.71, "change_of_volume_Å3_per_solute_atom": 11.3, "strongest_binding_with_a_neighbouring_vacancy_eV": 0.21}, "structure": {"cell": {"a": 4.124}, "sites": [["Au", "4a", 0, 0, 0]], "relaxed_in": "r²SCAN", "starting_structure": "a measured one from the Crystallography Open Database"}, "ground_state": {"method": "r²SCAN", "program": "dft", "energy_above_hull_meV_per_atom": 0, "magnetic_order": "none"}, "notes_on_the_results": {"notes": ["Its heat of solution is 0.68 eV, counted from rhombohedral Bi (space group R-3m). At saturation the heat is 0.71 eV, with a chemical potential, counted from the element at 0 K, of −0.02 eV for Bi, in equilibrium with solid AuBi from Alexandria. That heat depends on how stable solid AuBi really is, for which only a predicted structure was used. The higher that is, the less dissolves.", "Relaxing moves the nearest atoms: 12 Au by 0.07 Å outwards on average. By the cell's stress and the host's bulk modulus, each atom of Bi would swell the crystal by 11.3 Å³, or 64% of a mean atom's volume. For the fixed cell's strain, 0.05 eV has been taken off its energy there. For so large a misfit, larger cells changed the heats by up to 0.2 eV in our tests. No moment was put on the solute.", "Its binding energy with a vacancy of Au at 2.92 Å is 0.21 eV, so they attract. There the Bi moves 0.28 Å towards the empty site. That is counted from the solute and the vacancy in cells of their own, with every cell corrected for its strain."]}, "run_times": {"this_property": ["Choice of a supercell: 2 s on 16 vCPUs (AMD EPYC).", "r²SCAN single point, 3 runs (1 atom, 8,640 k-points): 40 to 45 s each on 4 vCPUs (AMD EPYC), summing to 2.2 min.", "r²SCAN single point, 3 runs (180 k-points): from 3.1 min (48 atoms) to 5.3 min (47 atoms) on 16 vCPUs (AMD EPYC), summing to 12 min.", "r²SCAN relaxation in a fixed cell, 6 runs (3×3×3 k-mesh): from 36 s (48 atoms, 3 steps) to 2.5 min (47 atoms, 5 steps) on 16 vCPUs (AMD EPYC), summing to 7.8 min.", "Together these used 5.4 vCPU-hours.", "Its runs, timed or not, include those on the perfect crystal, but not any shared ones behind its elements' energies and its competing phases."]}}